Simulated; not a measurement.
{"formula": "C4H12N6", "space_group": "P2_1/c", "property": "Bader charges", "method": {"name": "r²SCAN+rVV10, with Bader's analysis of the density", "program": "our DFT code", "known_error": "In our tests on over 100 crystals, our DFT code's and VASP's mean charges of an element differed by 0.01 e in the median, and by about 0.3 e at most, in perchlorates, where our DFT code's match a calculation with all the electrons."}, "notes": ["Sites are numbered by element in the order of the structure's list, and are given only where an element's atoms differ by 0.05 e or more.", "A Bader charge is not an oxidation state: in a salt it's usually smaller, and in an alloy it also counts how the atoms share the space.", "Our own script averages the atoms' charges, and gives any maximum of the density on a bond between two like atoms of a non-metal or metalloid to those atoms.", "The remaining notes are on the crystal's structure and ground state.", "In a crystal of molecules, the gap in r²SCAN+rVV10 was typically 35 to 45% narrower than by G₀W₀ in our tests."], "structure": {"cell": {"a": 6.168, "b": 4.774, "c": 12.529, "beta": 117.71}, "sites": [["C", "4e", 0.2096, 0.1873, 0.4611], ["C", "4e", 0.2821, 0.5971, 0.1326], ["H", "4e", -0.0002, 0.0398, 0.1041], ["H", "4e", 0.1523, 0.5687, 0.2561], ["H", "4e", 0.2603, 0.009, 0.4215], ["H", "4e", 0.3348, 0.769, 0.0903], ["H", "4e", 0.3745, 0.1925, 0.0184], ["H", "4e", 0.4459, 0.0264, 0.688], ["N", "4e", 0.0412, 0.1386, 0.8632], ["N", "4e", 0.1058, 0.0874, 0.5384], ["N", "4e", 0.1868, 0.7193, 0.2074]], "relaxed_in": "r²SCAN+rVV10", "starting_structure": "a measured one from the Crystallography Open Database"}, "values": {"mean_charges_e": {"C": 0.67, "H": 0.17, "N": -0.77}, "charges_of_unlike_sites_e": {"H1": 0.41, "H2": 0.44, "H3": 0.03, "H4": -0.01, "H5": 0.03, "H6": 0.09}, "mean_basin_volumes_Å3": {"C": 6.7, "H": 5.4, "N": 11.9}}, "ground_state": {"method": "r²SCAN+rVV10", "program": "our DFT code", "energy_above_hull_meV_per_atom": 281, "magnetic_order": "none"}, "notes_on_the_results": {"notes": ["The remaining notes are on the crystal's structure and ground state.", "Its volume ends 6% smaller than in the measured structure from which it began. The calculation leaves out thermal and zero-point expansion."]}, "run_times": {"this_property": ["Our DFT code, r²SCAN+rVV10 single point with Bader charges (44 atoms, 120 k-points): 19 s on 16 vCPUs (AMD EPYC)."]}}